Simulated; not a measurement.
{"material": "amorphous SiO₂/largely crystalline HfO₂ with an oxide layer of 50% Bi and 50% Sn, at 3.6×10¹⁴ cations/cm²", "family": "thinner and thicker dipole layers between amorphous silica and largely crystalline hafnia", "design": {"dopant": "Bi", "codopant": "Sn", "share": 50, "cations": 4}, "added_cations_1e14_per_cm2": {"Bi": 1.81, "Sn": 1.81}, "method": "Learned potentials made this structure. NEP89 quenched the two films, and PET-MAD relaxed them, and then, with every mass set to 25 u, melted the middle of the stack at 5000 K, held it at 3200 K for 4.5 ps, cooled it to 1400 K in 9 ps and then to 100 K, and relaxed it. r²SCAN at 500 eV (PAW, Γ point, dipole correction) then relaxed it for up to 12 steps, towards 0.12 eV/Å. Atoms tagged 0 stayed where the potentials put them, and those tagged 2 moved as one body. The undoped stacks' and crystalline oxides' values were calculated beforehand in the DFT code, with the same PAW files. A threshold shift is the vacuum step of a blank, which is the same stack with a layer of HfO₂, less this stack's. The blank's layer has as many cations as this one. What HSE06 adds to the blank is taken from a blank with eight. No cell was tested for whether bonds still join the silica to the hafnia.", "check_against_measurements": "At this dose the method failed its check. With La, Al and Y, mean shifts from the blank were 0.165 V off, where predicting no shift gives 0.166, though the three came out in the measured order. From the stack with no layer, which wasn't the check's zero, they were 0.05 V off. The measured values were interpolated or scaled from other doses, and the other elements and quantities are unchecked at this one. No measured shift was compared for Bi. No measured shift was compared for Sn.", "limits": "There is no silicon channel, gate metal or fixed charge, and the layer was put at the interface by hand. The potentials have no explicit long-range electrostatics. PET-MAD's energies favour large dipoles more than r²SCAN's do, so it probably exaggerates differences between layers. The slab's free faces can set its gap. The melt's height is fixed by an assumed volume for each oxide, which the added thickness mostly repeats.", "note": "This is one small glass. Its step scatters from glass to glass by 0.6 to 1.2 V, depending on the layer, so only the mean of many is a prediction. A state's shares are as the DFT code divides it among the atoms, and another division would give other shares.", "zero_of_the_shifts": "The blank only adds HfO₂ to HfO₂, which should shift nothing, yet its vacuum step lies 0.21 ± 0.05 V from that of the stack with no layer, for an unknown cause. So the zero of these shifts is unsure by about that much, and those from the blank were mostly more negative than the measured ones. This layer's mean shift is negative from the blank and positive from the stack with no layer, so the calculation doesn't show which way it moves a threshold.", "threshold_shift_of_all_cells_V": {"mean": -0.192, "standard_error": 0.061, "cells": 123, "mean_from_the_stack_with_no_layer": 0.01}, "r2SCAN": {"vacuum_step_hafnia_less_silica_eV": -0.927, "slab_gap_eV": 2.531, "highest_filled_state_shares": {"O": 0.92, "Si": 0.0, "Hf": 0.08, "Sn": 0.0, "Bi": 0.0}, "lowest_empty_state_shares": {"O": 0.38, "Si": 0.02, "Hf": 0.01, "Sn": 0.0, "Bi": 0.58}, "threshold_shift_V": -0.643, "largest_force_left_eV_per_angstrom": 0.113, "dopants": {"Bi": {"effective_coordination_number": 3.0, "oxygen_bond_angstrom": 2.103, "share_of_its_oxygens_on_Si": 0.33, "share_of_its_oxygens_on_Hf": 0.83}, "Sn": {"effective_coordination_number": 4.49, "oxygen_bond_angstrom": 1.986, "share_of_its_oxygens_on_Si": 0.12, "share_of_its_oxygens_on_Hf": 0.75}}, "Si_O_Si_bridges": 45, "oxygens_on_one_Si": 6, "O_O_bonds": 0}, "structure_from_the_learned_potentials": {"cell_angstrom": [10.5, 10.5, 28.0], "elements": "O O O O O Si Si O O O O O O O Si O O Si O O O Si Si Si Si O O Si O O O Si O Si O O O O O O O Si O O O Si O Si O O Si Si O O Si O Si O O Si Si O O O Si O Si O O Si O Si Hf Hf Hf Hf Hf O O O O Hf O O Hf O Hf Hf Hf O O O O Hf O Hf O O O O O O O O O O O O O O O Hf Hf O Hf O Hf O O O Hf O Hf O O O O Hf O Hf O Hf Hf Hf O O O O O O O O O Hf Sn Bi O Sn O O O O O O Bi", "tags": "11101111001111100001111010001011000001101101100001000001001011000110000121212121212221212211122211122221221121121221221211112211111121221221221111111111111", "positions_angstrom": [[10.235, 2.139, 16.436], [2.014, 7.662, 10.396], [1.963, 4.791, 10.108], [6.349, 4.383, 5.739], [6.981, 8.945, 9.328], [1.372, 7.947, 11.88], [1.431, 5.034, 11.648], [5.674, 6.058, 12.182], [3.03, 7.819, 6.091], [0.044, 4.913, 8.469], [10.41, 0.226, 10.0], [7.617, 2.211, 11.823], [8.395, 10.012, 11.514], [7.689, 4.842, 11.132], [3.658, 9.59, 11.931], [4.617, 9.996, 6.26], [5.6, 1.878, 5.745], [1.66, 4.864, 8.526], [2.139, 3.711, 7.493], [2.772, 4.97, 12.513], [7.616, 7.492, 11.487], [7.773, 3.283, 10.657], [2.467, 8.848, 9.39], [7.954, 4.515, 6.003], [6.794, 6.158, 10.953], [3.749, 8.804, 8.44], [10.024, 2.492, 7.425], [2.183, 3.877, 5.872], [6.556, 3.066, 9.66], [4.959, 3.397, 7.818], [2.605, 8.617, 12.746], [0.913, 2.464, 12.66], [3.728, 3.622, 5.442], [8.817, 10.15, 6.139], [9.662, 0.844, 5.408], [1.021, 2.878, 5.277], [1.15, 9.013, 8.438], [4.817, 3.016, 12.462], [6.424, 6.467, 9.393], [2.187, 6.271, 7.93], [0.357, 3.883, 12.061], [3.825, 1.974, 11.671], [5.723, 0.973, 8.218], [9.434, 8.362, 9.756], [2.951, 9.951, 10.495], [6.803, 7.678, 8.29], [1.872, 5.429, 5.464], [10.202, 9.527, 8.922], [5.679, 7.827, 7.121], [4.081, 0.559, 12.447], [5.149, 3.364, 6.191], [10.038, 2.383, 5.797], [9.385, 9.998, 7.64], [8.171, 4.303, 7.618], [5.798, 0.552, 6.636], [4.21, 2.022, 10.093], [9.48, 3.697, 8.367], [8.848, 3.365, 5.257], [10.375, 1.219, 12.435], [4.233, 8.568, 6.926], [8.06, 8.752, 10.542], [9.139, 3.097, 9.816], [7.244, 10.468, 6.256], [8.555, 5.945, 5.486], [9.135, 7.288, 6.206], [2.244, 2.214, 11.749], [5.325, 2.341, 8.978], [8.223, 7.359, 7.565], [0.26, 7.228, 6.384], [1.817, 6.752, 6.419], [8.934, 8.699, 5.404], [10.001, 10.445, 11.554], [1.037, 1.3, 22.307], [6.758, 4.862, 18.443], [3.632, 3.05, 21.222], [5.776, 8.597, 18.561], [8.88, 6.55, 21.199], [6.04, 4.074, 14.569], [2.515, 4.799, 20.926], [1.478, 7.752, 16.798], [7.76, 4.801, 20.914], [5.076, 2.744, 16.141], [5.003, 3.054, 22.695], [7.445, 10.044, 22.732], [6.297, 1.298, 22.318], [7.085, 2.789, 16.924], [3.633, 6.552, 21.219], [10.36, 6.487, 16.747], [8.878, 10.05, 21.198], [2.189, 3.048, 22.743], [0.1, 6.196, 18.659], [2.077, 5.129, 17.043], [6.536, 8.965, 16.737], [6.297, 4.8, 22.315], [10.247, 3.05, 22.674], [1.041, 4.798, 22.309], [1.467, 0.082, 18.358], [3.372, 3.157, 19.207], [5.71, 1.417, 14.801], [5.042, 1.306, 20.737], [5.042, 8.3, 20.735], [7.446, 6.55, 22.73], [2.188, 6.55, 22.736], [6.398, 3.219, 19.448], [7.761, 8.299, 20.911], [10.289, 1.303, 20.717], [8.897, 2.67, 19.083], [8.778, 0.269, 17.904], [10.29, 8.304, 20.719], [8.567, 2.805, 14.278], [5.167, 1.384, 17.718], [6.299, 8.298, 22.314], [4.402, 4.784, 13.529], [7.445, 3.051, 22.732], [1.041, 8.301, 22.306], [2.88, 6.533, 19.137], [3.63, 10.053, 21.218], [5.001, 10.053, 22.69], [4.074, 7.919, 17.366], [2.186, 10.051, 22.739], [3.258, 1.346, 18.434], [8.388, 5.132, 17.232], [7.016, 1.527, 18.725], [6.548, 6.776, 18.898], [10.248, 6.551, 22.673], [5.001, 6.552, 22.695], [1.083, 3.088, 18.244], [3.776, 6.087, 16.538], [5.152, 4.839, 17.194], [2.36, 8.44, 18.412], [4.438, 6.624, 14.614], [1.553, 4.881, 19.033], [8.878, 3.051, 21.199], [10.363, 1.454, 18.371], [2.514, 1.302, 20.924], [10.29, 4.798, 20.721], [3.5, 4.166, 15.218], [2.516, 8.304, 20.926], [5.04, 4.805, 20.736], [3.811, 9.848, 19.062], [10.245, 10.056, 22.672], [7.761, 1.3, 20.92], [5.04, 8.744, 11.968], [1.52, 3.311, 16.003], [8.791, 3.542, 16.058], [5.925, 7.776, 13.548], [1.332, 2.584, 14.185], [6.774, 2.496, 13.555], [10.459, 4.752, 15.65], [6.732, 10.1, 19.326], [3.048, 2.021, 16.555], [0.767, 6.469, 12.147], [9.148, 7.9, 16.23], [0.225, 9.078, 12.066], [8.29, 9.759, 16.064]]}, "structure_after_r2SCAN": {"cell_angstrom": [10.5, 10.5, 28.0], "elements": "O O O O O Si Si O O O O O O O Si O O Si O O O Si Si Si Si O O Si O O O Si O Si O O O O O O O Si O O O Si O Si O O Si Si O O Si O Si O O Si Si O O O Si O Si O O Si O Si Hf Hf Hf Hf Hf O O O O Hf O O Hf O Hf Hf Hf O O O O Hf O Hf O O O O O O O O O O O O O O O Hf Hf O Hf O Hf O O O Hf O Hf O O O O Hf O Hf O Hf Hf Hf O O O O O O O O O Hf Sn Bi O Sn O O O O O O Bi", "tags": "11101111001111100001111010001011000001101101100001000001001011000110000121212121212221212211122211122221221121121221221211112211111121221221221111111111111", "positions_angstrom": [[10.602, 2.081, 16.453], [2.031, 7.666, 10.392], [1.97, 4.793, 10.112], [6.349, 4.383, 5.739], [6.988, 8.955, 9.318], [1.401, 7.946, 11.881], [1.502, 5.037, 11.68], [5.706, 6.091, 12.179], [3.03, 7.819, 6.091], [0.044, 4.913, 8.469], [10.426, 0.235, 9.984], [7.701, 2.242, 11.824], [8.427, 10.032, 11.503], [7.714, 4.864, 11.116], [3.677, 9.6, 11.953], [4.617, 9.996, 6.26], [5.6, 1.878, 5.745], [1.66, 4.864, 8.526], [2.139, 3.711, 7.493], [2.859, 5.007, 12.528], [7.642, 7.513, 11.477], [7.803, 3.306, 10.648], [2.472, 8.86, 9.396], [7.954, 4.515, 6.003], [6.813, 6.181, 10.954], [3.749, 8.804, 8.44], [10.024, 2.492, 7.425], [2.183, 3.877, 5.872], [6.596, 3.056, 9.65], [4.959, 3.397, 7.818], [2.623, 8.618, 12.756], [1.009, 2.448, 12.665], [3.728, 3.622, 5.442], [8.817, 10.15, 6.139], [9.662, 0.844, 5.408], [1.021, 2.878, 5.277], [1.15, 9.013, 8.438], [4.858, 3.02, 12.466], [6.42, 6.478, 9.395], [2.187, 6.271, 7.93], [0.441, 3.891, 12.143], [3.867, 1.986, 11.686], [5.723, 0.973, 8.218], [9.437, 8.364, 9.751], [2.973, 9.947, 10.507], [6.803, 7.678, 8.29], [1.872, 5.429, 5.464], [10.202, 9.527, 8.922], [5.679, 7.827, 7.121], [4.055, 0.572, 12.484], [5.149, 3.364, 6.191], [10.038, 2.383, 5.797], [9.385, 9.998, 7.64], [8.171, 4.303, 7.618], [5.798, 0.552, 6.636], [4.262, 2.011, 10.107], [9.48, 3.697, 8.367], [8.848, 3.365, 5.257], [10.449, 1.215, 12.432], [4.233, 8.568, 6.926], [8.07, 8.774, 10.535], [9.169, 3.106, 9.819], [7.244, 10.468, 6.256], [8.555, 5.945, 5.486], [9.135, 7.288, 6.206], [2.282, 2.235, 11.67], [5.348, 2.344, 8.982], [8.223, 7.359, 7.565], [0.26, 7.228, 6.384], [1.817, 6.752, 6.419], [8.934, 8.699, 5.404], [10.04, 10.457, 11.543], [1.603, 1.203, 22.274], [7.112, 4.778, 18.404], [4.197, 2.953, 21.189], [6.267, 8.499, 18.514], [9.446, 6.453, 21.165], [6.262, 4.157, 14.492], [3.081, 4.702, 20.893], [2.118, 7.479, 16.803], [8.326, 4.704, 20.881], [5.373, 2.763, 16.181], [5.568, 2.957, 22.662], [8.01, 9.948, 22.699], [6.862, 1.202, 22.285], [7.433, 2.824, 16.933], [4.198, 6.455, 21.186], [10.822, 6.354, 16.798], [9.444, 9.953, 21.164], [2.754, 2.951, 22.71], [0.561, 6.103, 18.703], [2.377, 4.952, 17.08], [7.021, 8.83, 16.662], [6.863, 4.703, 22.282], [10.812, 2.953, 22.64], [1.607, 4.701, 22.276], [1.885, -0.114, 18.339], [3.889, 3.099, 19.178], [6.0, 1.461, 14.809], [5.607, 1.209, 20.703], [5.608, 8.203, 20.702], [8.011, 6.453, 22.696], [2.753, 6.454, 22.702], [6.92, 3.146, 19.478], [8.327, 8.202, 20.878], [10.855, 1.206, 20.684], [9.391, 2.57, 19.056], [9.173, 0.2, 17.824], [10.855, 8.207, 20.686], [8.865, 2.827, 14.286], [5.549, 1.372, 17.733], [6.864, 8.201, 22.28], [4.519, 4.762, 13.511], [8.011, 2.954, 22.698], [1.606, 8.204, 22.273], [3.363, 6.386, 19.058], [4.196, 9.956, 21.185], [5.567, 9.956, 22.657], [4.55, 7.9, 17.409], [2.752, 9.954, 22.706], [3.626, 1.285, 18.429], [8.802, 5.098, 17.241], [7.416, 1.447, 18.721], [7.025, 6.694, 18.87], [10.814, 6.454, 22.64], [5.567, 6.455, 22.662], [1.622, 2.834, 18.3], [3.995, 6.106, 16.626], [5.455, 4.807, 17.193], [2.83, 8.389, 18.444], [4.565, 6.605, 14.656], [2.017, 4.724, 19.059], [9.444, 2.954, 21.166], [10.78, 1.319, 18.352], [3.079, 1.206, 20.89], [10.855, 4.702, 20.688], [3.754, 4.081, 15.224], [3.082, 8.207, 20.892], [5.605, 4.708, 20.703], [4.274, 9.8, 19.055], [10.811, 9.959, 22.639], [8.326, 1.203, 20.887], [5.072, 8.778, 12.018], [1.887, 3.188, 15.973], [9.177, 3.495, 16.08], [5.984, 7.789, 13.587], [1.559, 2.486, 14.158], [7.056, 2.574, 13.609], [10.837, 4.66, 15.634], [7.19, 10.011, 19.281], [3.428, 1.914, 16.526], [0.814, 6.468, 12.157], [9.783, 7.921, 16.346], [0.249, 9.077, 12.044], [8.759, 9.664, 16.011]]}, "run_times": ["melt and quench of 2 cells with the learned potential PET-MAD, 64 runs (155 atoms): 1,879 to 5,284 s each on 4 vCPUs (AMD EPYC, Intel Xeon).", "r²SCAN relaxation, 128 runs (155 atoms): 81 to 1,087 s each on 16 vCPUs (AMD EPYC, Intel Xeon).", "HSE06 single point, 4 runs (155 atoms): 502 to 830 s each on 16 vCPUs (AMD EPYC, Intel Xeon)."]}